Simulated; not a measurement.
{"formula": "LaPdO3", "space_group": "Pnma", "property": "Bader charges", "method": {"name": "r²SCAN, with Bader's analysis of the density", "program": "our DFT code", "known_error": "In our tests on over 100 crystals, our DFT code's and VASP's mean charges of an element differed by 0.01 e in the median, and by about 0.3 e at most, in perchlorates, where our DFT code's match a calculation with all the electrons."}, "notes": ["A Bader charge is not an oxidation state: in a salt it's usually smaller, and in an alloy it also counts how the atoms share the space.", "Our own script averages the atoms' charges, and gives any maximum of the density on a bond between two like atoms of a non-metal or metalloid to those atoms.", "Electrons between the atoms, as in an electride, count as an atom's unless the density has a maximum there."], "structure": {"cell": {"a": 5.919, "b": 7.805, "c": 5.632}, "sites": [["La", "4c", 0.0633, 0.25, 0.4833], ["Pd", "4a", 0, 0, 0], ["O", "4c", 0.467, 0.25, 0.6017], ["O", "8d", 0.2031, 0.5482, 0.6996]], "relaxed_in": "r²SCAN", "starting_structure": "a measured one from the Crystallography Open Database"}, "values": {"mean_charges_e": {"La": 2.17, "Pd": 1.19, "O": -1.12}, "mean_basin_volumes_Å3": {"La": 17.6, "Pd": 11.9, "O": 11.8}}, "ground_state": {"method": "r²SCAN", "program": "our DFT code", "energy_above_hull_meV_per_atom": 41, "magnetic_order": "none"}, "run_times": {"this_property": ["Our DFT code, r²SCAN single point with Bader charges (20 atoms, 450 k-points): 20 s on 16 vCPUs (AMD EPYC)."]}}